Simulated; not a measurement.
{"formula": "Ce3GaBr3", "space_group": "Pm-3m", "property": "Bader charges", "method": {"name": "r²SCAN+rVV10, with Bader's analysis of the density", "program": "our DFT code", "known_error": "In our tests on over 100 crystals, our DFT code's and VASP's mean charges of an element differed by 0.01 e in the median, and by about 0.3 e at most, in perchlorates, where our DFT code's match a calculation with all the electrons."}, "notes": ["A Bader charge is not an oxidation state: in a salt it's usually smaller, and in an alloy it also counts how the atoms share the space.", "Our own script averages the atoms' charges, and gives any maximum of the density on a bond between two like atoms of a non-metal or metalloid to those atoms.", "The remaining notes are on the crystal's structure and ground state.", "r²SCAN leaves the 4f electron of trivalent Ce at the Fermi level, which can make an insulator a metal. A partly filled 4f shell has several states in r²SCAN, and a calculation can end in one that is up to 0.1 eV per atom above the lowest.", "Without a U, r²SCAN+rVV10 can turn an insulating oxide or halide with moments into a metal.", "r²SCAN+rVV10 can give a metal moments that are too large, or that the real one lacks, and can choose the wrong order."], "caution": "Some of these results are doubtful; see the notes after them.", "values": {"mean_charges_e": null}, "structure": {"cell": {"a": 6.044}, "sites": [["Ce", "3c", 0, 0.5, 0.5], ["Ga", "1b", 0.5, 0.5, 0.5], ["Br", "3d", 0.5, 0, 0]], "relaxed_in": "r²SCAN+rVV10", "starting_structure": "a measured one from the Crystallography Open Database"}, "ground_state": {"method": "r²SCAN+rVV10", "program": "our DFT code", "energy_above_hull_meV_per_atom": 0, "magnetic_order": "antiferromagnetic", "kind_of_order_is_decided_in_this_method": false}, "notes_on_the_results": {"notes": ["A run for this analysis departs from the ground state's: a moment differs by 2.18 μB. So one of the two isn't converged, or they are in different states. For that reason its figures, which follow, don't count as the crystal's values.", "Bader charges, in e, as each element's mean: Ce +1.41, Ga −1.77 and Br −0.82.", "The atoms' regions have mean volumes, in Å³, of: Ce 24.4, Ga 35.9 and Br 36.4.", "The remaining notes are on the crystal's structure and ground state.", "The magnetic order is undecided, since the lowest states are too close to rank with confidence."]}, "run_times": {"this_property": ["Our DFT code, r²SCAN+rVV10 single point with Bader charges, with its SCF unconverged (14 atoms, 6×6×6 k-mesh, spin-polarised): 12 min on 16 vCPUs (AMD EPYC).", "Our DFT code, r²SCAN+rVV10 single point with Bader charges (14 atoms, 6×6×6 k-mesh, spin-polarised): 81 min on 32 vCPUs (AMD EPYC).", "Together these used 47 vCPU-hours."]}}